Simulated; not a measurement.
{"property": "capture of carriers at a defect's level", "host": "rutile TiO₂", "formula": "TiO2", "space_group": "P4_2/mnm", "defect": "Cu on a site of Ti", "symbol": "Cu_Ti", "level": "(0/-1)", "series": ["Capture at the levels of Cu_Ti in rutile TiO₂", "Capture at the (0/-1) level of Cu_Ti in rutile TiO₂, alone and with a neighbouring defect", "Capture at the (0/-1) level of defects on a site of Ti in rutile TiO₂", "Capture at the (0/-1) level of Cu on a cation's site, in several hosts"], "method": "Every value is calculated by DFT, and not measured, in our plane-wave PAW DFT code. Each is under its method's name: the screened hybrid HSE06; DD-r²SCAN, which is r²SCAN with a share of 1/ε∞ = 0.143 of unscreened exact exchange; the middle-range hybrid HISS; or plain r²SCAN, whose gap is too narrow. The cell has 144 sites, on r²SCAN's lattice, with one mean-value k-point and smooth cutoffs centred on 510 eV (HSE06 and HISS) and 540 eV (DD-r²SCAN and r²SCAN). Each charge's start came from a search of many sites, shapes and spins in r²SCAN and HSE06. HSE06 relaxed those starts. To find two states that a downhill path joins, one charge's structure is then given the other charge and relaxed. Each method relaxed both states at those spins, and followed each along the line through the minima, with closed shells kept unpolarised. Lower electronic states were searched for at both minima's structures, and not at the other points. The points take a looser SCF tolerance than the default, which moved a test's energy by under 0.2 meV. Where the carrier leaves its orbital on the defect, the difference of the two curves is extended as a straight line. Levels have Kumagai and Oba's correction (Phys. Rev. B 89, 195205), and count from that method's own band edges. The ions beyond the cell are added, as a second vibration that a point charge displaces, to the relaxation energies, Huang–Rhys factors, light, barriers and cross-sections. Cross-sections follow Alkauskas, Yan and Van de Walle (Phys. Rev. B 90, 075202), on each method's anharmonic curves. All take HSE06's electron–phonon coupling with the bands within 26 meV of the edge, uncorrected for the cell's charge, and a point charge's Sommerfeld factor at HSE06's harmonic mean mass. That analysis is by our own code. There is no spin–orbit coupling, dispersion term, vibrational entropy or narrowing of the gap by vibrations.", "lab_check": {"result": "This kind missed most of the marks that were set before it was compared with measurements. Only its levels passed. The figures are HSE06's, mostly for Si, Ge and GaN, and no gate oxide or silicon nitride was checked.", "levels": "Passed in HSE06 and DD-r²SCAN, and missed in the other two. 55 of 57 were found, and missed by 0.13 eV on average (10% of the gap), and by up to 0.67. DD-r²SCAN's missed by 0.13, HISS's by 0.18 and r²SCAN's by 0.28. Differences within a host missed by 0.14 eV, which is 90% of their mean size, though those over 0.2 eV had the right sign in 93% of pairs. The only three in oxides (Ga₂O₃ and ZnO) were all about 0.4 eV too shallow (34 to 71% of their depth). HSE06's gaps of GaN and AlN are 8% too narrow, and the other hybrids' 5 to 16% too wide. Oxides' gaps may be further off.", "relaxation_energies": "Missed. 20 were too large by 0.17 eV on average (53% of the measured mean), as an offset and not a factor, and the other hybrids' were larger still. In GaN about 0.07 eV of that comes from how the measured ones are defined. Changes within a host were good to 28%, and those over 0.1 eV had the right sign in 96% of pairs. Ten phonon energies were 37% too low, largely as they leave out the ions beyond the cell.", "light": "Missed. All 16 energies were too low, by 0.45 eV on average (17%; DD-r²SCAN's missed by 12% and HISS's by 11%) and by up to 1.3 in ZnO, though changes over 0.2 eV within a host all had the right sign. Ten widths in GaN were within 11% on average, but their order was unreliable.", "cross_sections": "Missed badly. 30 of 44 got a value. The 16 that release under three times their relaxation energy were off by a median factor of 10, and by up to 10⁵. The other 14 were off by a median factor of about 6,000, and by up to 10¹⁰ or more, nearly all too low, as were all 7 at attractive centres.", "barriers": "Missed. The cross-sections' own had a value for only 11, which missed by 0.02 eV on average, or as much as their size. Of the 16 classical barriers on the curves, 8 were under 0.1 eV, and the rest were 0.12 to 2.3 eV. So a high barrier or a small cross-section here doesn't show that the real capture is slow."}, "known_error": "A random sample, of 69 levels of 25 defects, was repeated in HSE06 in a cell about twice as large, at one k-point. In gaps over 2 eV the levels moved by 0.3% of the gap on average, the relaxation energies by 1.5% of their mean and the barriers by 5% of theirs. In narrower gaps those were 1.3%, 7% and 27%, the last mostly in a few cases. Cross-sections typically moved under twofold, but at worst by over 10⁵ (in Ge). By the later, fuller set of those repeats, about one in nine distances between the minima, and one in seven Huang–Rhys factors, moved by 10% or more. Searching 26 crossings in all coordinates changed their barriers by about 20% of their mean, and lowered 5 by over 0.1 eV. In a small cell, VASP's HSE06 repeated 172 sums of the two relaxation energies to 0.3% of their mean in the wider gaps, and to 0.5% in the narrower. In one more it ended in another electronic state, and was 55% higher. A barrier that rests on an extended curve is rough. Searching 47 defects again, with three times the random moves, found a state that was over 0.1 eV lower at 5 of their 154 stable charges (3%), all in oxides.", "definitions": "Q is the mass-weighted distance along the straight line from the higher charge's minimum (x = 0) to the lower's (x = 1). A charge's relaxation energy is its energy at the other's structure above its own minimum. Its phonon energy is from the cell's curvature along Q about that minimum, and its Huang–Rhys factor counts the phonons in its relaxation. A barrier on the curves is the least classical energy at which the two states meet, with the carrier at its band's edge. Tunnelling or a crossing off the line can make a real activation energy far lower, and a repulsive centre's field adds to it. Marcus's is (released − λ)²/4λ, for the mean relaxation energy λ, where the two are within twofold. A capture is inverted if it releases more than the final charge's relaxation energy. Light's energies are vertical ones, between the level and that band's edge. They're given where they lie in the gap and both charges keep the carrier on the defect, and don't show that it glows. A width is at half height, for a Gaussian. It takes one vibration along the line for all those in the cell, and so is narrower than they would give wherever soft and stiff ones both take part. A cross-section is for direct capture by many phonons alone, into one final structure, and is the coefficient over √(3kT/m), with the density-of-states mass. It leaves out capture through excited or hydrogen-like states, other vibrations, Auger capture and light, so a real one can be far larger. The carrier is taken to be in its band, though many oxides trap holes by themselves. A host's atom between the sites, with an empty site beside it, has sometimes just swung aside by about 1 Å, with its bonds whole. A small v is a vacancy.", "notes_with_values_in_HSE06_unless_they_name_another_method": ["This host has a very soft polar vibration, so its values depend more than most on the cell and the lattice.", "In this host HSE06 traps a hole with no defect, about 0.23 eV from its band's edge, and an electron about 0.21 eV from its own. So a defect binds one only by as much as its level is deeper than that.", "Some of these results are doubtful; see the notes after them."], "band_gap_eV": {"HSE06": 3.42, "DD-r²SCAN": 3.47, "HISS": 4.16, "r²SCAN": 2.22}, "level_above_valence_band_eV": {"HSE06": 0.41, "DD-r²SCAN": 0.48, "HISS": 0.93}, "distance_between_the_minima_u½Å": {"HSE06": 3.34, "DD-r²SCAN": 3.2, "HISS": 3.12}, "longest_move_of_an_atom_Å": {"HSE06": 0.24, "DD-r²SCAN": 0.23, "HISS": 0.24}, "part_of_each_relaxation_energy_from_ions_beyond_the_cell_eV": 0.26, "states": [{"charge": 0, "net_spin_μB": 3, "structure_in_HSE06": "One Cu lies on a 6-fold site of Ti, with 6 O at 1.96 to 1.99 Å.", "relaxation_is_a_rough_one_from_an_extended_curve_in": "HSE06, DD-r²SCAN and HISS", "relaxation_energy_eV": {"HSE06": 1.17, "DD-r²SCAN": 1.15, "HISS": 1.47}, "phonon_energy_meV": {"HSE06": 29, "DD-r²SCAN": 30, "HISS": 34}, "Huang_Rhys_factor": {"HSE06": 34.0, "DD-r²SCAN": 33.0, "HISS": 39.0}}, {"charge": -1, "net_spin_μB": 2, "structure_in_HSE06": "One Cu lies on a 6-fold site of Ti, with 6 O at 1.98 to 1.99 Å.", "relaxation_energy_eV": {"HSE06": 1.15, "DD-r²SCAN": 1.17, "HISS": 1.21}, "phonon_energy_meV": {"HSE06": 30, "DD-r²SCAN": 32, "HISS": 34}, "Huang_Rhys_factor": {"HSE06": 32.0, "DD-r²SCAN": 32.0, "HISS": 31.0}}], "electron_capture": {"reaction": "Cu_Ti(0) + e⁻ → Cu_Ti(-1)", "centre": "neutral", "energy_released_eV": {"HSE06": 3.01, "DD-r²SCAN": 2.99, "HISS": 3.23}, "barrier_rests_on_an_extended_curve_in": "HSE06, DD-r²SCAN and HISS", "Marcus's_barrier_eV": {"HSE06": 0.73, "DD-r²SCAN": 0.72, "HISS": 0.66}, "emitted_light_eV": {"HSE06": 1.86, "DD-r²SCAN": 1.82, "HISS": 2.02}, "its_width_at_0_K_eV": {"HSE06": 0.48, "DD-r²SCAN": 0.49, "HISS": 0.49}, "doubts_on_the_cross_section": "The coupling along the line is very weak, as it is where symmetry forbids it, so other vibrations, or a band just past the edge, may carry the capture.", "direct_multiphonon_cross_section_at_300_K_cm²": {"HSE06": "under 1e-24", "DD-r²SCAN": "under 1e-24", "HISS": "under 1e-24"}, "in_HSE06": {"coupling_eV_per_u½Å": 0.0005, "coupling_taken_at": "Cu_Ti(0)", "Sommerfeld_factor_at_300_K": 1.0}}, "hole_capture": {"reaction": "Cu_Ti(-1) + h⁺ → Cu_Ti(0)", "centre": "attractive", "energy_released_eV": {"HSE06": 0.41, "DD-r²SCAN": 0.48, "HISS": 0.93}, "barrier_rests_on_an_extended_curve_in": "HSE06, DD-r²SCAN and HISS", "barrier_on_the_curves_eV": {"HISS": 0.05}, "Marcus's_barrier_eV": {"HSE06": 0.12, "DD-r²SCAN": 0.1, "HISS": 0.03}, "absorbed_light_that_frees_the_carrier_eV": {"HSE06": 1.56, "DD-r²SCAN": 1.65, "HISS": 2.14}, "doubts_on_the_cross_section": "An attractive centre often captures much faster through its hydrogen-like states. A value over 1.6e-14 cm² passes what s-wave scattering allows at 300 K, so it only shows that the capture is very fast.", "direct_multiphonon_cross_section_at_300_K_cm²": {"HSE06": 9e-16, "DD-r²SCAN": 2.5e-15, "HISS": 1.8e-14}, "its_range_among_the_hybrids_in_decades": 1.3, "in_HSE06": {"coupling_eV_per_u½Å": 0.064, "coupling_taken_at": "Cu_Ti(0)", "Sommerfeld_factor_at_300_K": 1.3, "coefficient_at_300_K_cm³_per_s": 6.5e-09, "cross_section_cm²": {"150 K": 1.2e-16, "450 K": 2.2e-15}, "its_activation_energy_near_300_K_eV": 0.07}}, "agreement_between_methods": {"the_level_lies": {"in the gap's lower half": "HSE06, DD-r²SCAN and HISS"}, "the_lower_barrier_on_the_curves_is": {"the hole's": "HSE06, DD-r²SCAN and HISS"}, "the_electron's_capture_is": {"inverted": "HSE06, DD-r²SCAN and HISS"}, "the_hole's_capture_is": {"not inverted": "HSE06, DD-r²SCAN and HISS"}, "range_of_λ_among_the_hybrids_as_percent_of_its_mean": 15}, "atoms_in_HSE06": {"orbital_that_takes_the_carrier": "By Löwdin's projections at x = 0.5 and one k-point, which can make like atoms differ, it has 68% on O2 (mostly p), and 4% on the half of the atoms that is furthest from the defect.", "bonds_and_near_distances_that_change_most_Å_from_0_to_-1": ["O2–Ti1 2.146 → 1.898", "Ti2–O2 2.174 → 1.931", "Ti2–O8 1.826 → 2.024", "O7–Ti1 1.811 → 1.983", "Ti3–O9 2.128 → 1.973", "O7–Ti4 2.012 → 1.882"], "columns": "atom | place at x = 0, in Å from the defect's middle | move to x = 1, in Å | moments at x = 0 and 1, in μB | Bader charges likewise", "nearest_atoms": ["Cu1 | 0.00 0.00 0.00 | 0.02 -0.02 -0.02 | 1.12 1.11 | 1.59 1.58", "O1 | -0.89 0.90 1.50 | 0.00 0.00 -0.01 | 0.13 0.14 | -1.15 -1.15", "O2 | 0.93 -0.92 -1.47 | 0.01 -0.01 -0.06 | 0.97 0.14 | -0.69 -1.15", "O3 | -0.89 0.89 -1.52 | 0.00 0.00 -0.01 | 0.14 0.14 | -1.16 -1.15", "O4 | -1.37 -1.42 -0.03 | -0.01 0.00 0.01 | 0.12 0.10 | -1.15 -1.15", "O5 | 1.42 1.37 -0.02 | 0.00 0.01 0.00 | 0.12 0.10 | -1.15 -1.15", "O6 | 0.93 -0.92 1.50 | 0.00 0.00 0.00 | 0.14 0.14 | -1.15 -1.15", "Ti1 | -0.07 0.12 -3.06 | 0.16 -0.11 0.11 | 0.00 0.00 | 2.44 2.46", "Ti2 | 2.45 -2.47 -1.47 | -0.17 0.16 0.01 | 0.00 0.01 | 2.43 2.45", "O7 | -0.89 0.90 -4.48 | 0.02 -0.02 0.02 | 0.00 0.00 | -1.21 -1.23", "Ti3 | 2.22 -2.23 -4.41 | 0.07 -0.13 -0.03 | 0.00 0.00 | 2.45 2.45", "O8 | 3.75 -3.75 -1.49 | -0.03 0.03 -0.01 | 0.00 0.00 | -1.22 -1.23", "Ti4 | 0.02 -0.01 -6.03 | -0.03 0.01 0.14 | 0.00 0.00 | 2.45 2.45", "O9 | 3.74 -3.72 -4.44 | -0.01 0.01 -0.01 | 0.00 0.00 | -1.22 -1.24"]}, "curves_in_HSE06": {"columns": "x | Q in u½Å | the cell's energy in eV above its own minimum, of Cu_Ti(0) | of Cu_Ti(-1). Brackets mark a point that the curve leaves out, as one charge's electrons are changing their state there or before it, and a dash one that wasn't obtained.", "points": ["-1.28 | -4.26 | 2.639 | –", "-0.98 | -3.29 | 1.435 | –", "-0.68 | -2.28 | 0.632 | (2.064)", "-0.37 | -1.23 | 0.168 | 1.622", "0.00 | 0.00 | 0.000 | 0.894", "0.25 | 0.83 | 0.067 | 0.530", "0.50 | 1.67 | 0.250 | 0.253", "0.75 | 2.50 | (0.468) | 0.069", "1.00 | 3.34 | (0.439) | 0.000", "1.36 | 4.55 | (0.626) | 0.190", "1.63 | 5.44 | (1.070) | 0.642", "1.89 | 6.31 | (1.861) | 1.443", "2.14 | 7.14 | (3.055) | 2.647"]}, "host_crystal": {"primitive_cell_Å": ["0.0000 0.0000 2.9532", "4.5962 0.0000 0.0000", "0.0000 4.5962 0.0000"], "supercell_matrix": [[3, 0, 2], [-3, 2, 0], [-3, 0, 2]], "nearest_image_Å": 12.8, "means_over_directions_in_r²SCAN": {"optical_permittivity": 7.0, "static_permittivity": 562.0, "mean_longitudinal_optical_phonon_meV": 95}, "masses_of_one_band_and_valley_in_HSE06": {"electron": {"density_of_states": 0.89, "harmonic_mean": 0.84}, "hole": {"density_of_states": 2.6, "harmonic_mean": 2.6}}}, "notes_on_the_results": {"notes_with_values_in_HSE06_unless_they_name_another_method": ["The search for starts, in HSE06 or r²SCAN, met a state well under its own lowest Cu_Ti(0), at this charge or another, in which the host had rearranged further or another defect had formed. That state wasn't taken as a start.", "In HISS a second electron changes its orbital between the two states, so a real capture probably passes through an excited state.", "In r²SCAN a carrier spread over the cell on relaxing, so there are no values.", "With no defect, this host traps two holes in HSE06 as an O–O bond, and this level is little deeper than that, if at all. "]}, "run_times": ["HSE06 relaxation and search for lower electronic states in our DFT code, 3 runs (144 atoms): 35 to 41 s each on one H100.", "HSE06 in our DFT code: both charges' relaxations, the points of both curves, and the searches for lower electronic states (144 atoms): 214 s on one H100.", "HSE06 relaxation of the perfect supercell, and band edges in the primitive cell, in our DFT code (144 atoms): 18 s on one H200.", "HSE06 electron–phonon couplings with the band edges in our DFT code (144 atoms): 81 s on one H100.", "DD-r²SCAN in our DFT code: both charges' relaxations, the points of both curves, and the searches for lower electronic states (144 atoms): 268 s on one H100.", "DD-r²SCAN relaxation of the perfect supercell, and band edges in the primitive cell, in our DFT code (144 atoms): 30 s on one H200.", "HISS in our DFT code: both charges' relaxations, the points of both curves, and the searches for lower electronic states (144 atoms): 330 s on one H100.", "HISS relaxation of the perfect supercell, and band edges in the primitive cell, in our DFT code (144 atoms): 29 s on one H100.", "r²SCAN in our DFT code: both charges' relaxations, the points of both curves, and the searches for lower electronic states (144 atoms): 837 s on 32 vCPUs (Intel Xeon 6975P-C).", "r²SCAN relaxation of the perfect supercell, and band edges in the primitive cell, in our DFT code (144 atoms): 14 s on 32 vCPUs (AMD EPYC)."]}